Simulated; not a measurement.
{"formula": "CuCrRhSe4", "space_group": "Imma", "property": "magnetic ground state among collinear orders", "method": {"name": "r²SCAN", "program": "dft", "known_error": "On metals of V to Ni other than oxides and halides in our tests, it told rightly whether a magnet has a net moment or is an antiferromagnet in 82 of 96, made strong magnets' net moments 14% too large on average, and gave moments to 13 of 22 that have no magnetic order. Its competing phases and elements may have used any of our builds. Put on one zero, their energies agreed within 0.13 meV per atom in nine of ten, but about one magnetic run in fifty ended in another state."}, "notes": ["The moments are spins alone, and a site's is that within a sphere whose radius is about 0.4 of its atom's shortest bond.", "A label such as Se1 counts that element's sites, in the structure's order.", "The polarisation is averaged over about 0.1 eV.", "Moments that are too large can reverse the polarisation's sign, as they do in iron.", "In our tests r²SCAN made most magnetic metals' net moments too large, a few by over half. A weak moment can be several times too large, and even a large one may not be real.", "Without a U, r²SCAN can turn an insulating sulfide or selenide with moments into a metal, as r²SCAN did GaV₄S₈ in our tests, though most such metals had no gap in HSE06 either."], "caution": "Some of these results are doubtful; see the notes after them.", "values": {"magnetic_order": "ferromagnetic", "kind_of_order_is_decided_in_this_method": true, "net_moment_μB_per_formula_unit": 2.39, "magnetisation_T": 0.2, "site_moments_μB": {"Cu": -0.11, "Cr": 2.81, "Rh": -0.04, "Se1": -0.11, "Se2": -0.08}, "spin_polarisation_at_fermi_level_percent": 12, "list_of_orders": [{"order": "parallel spins", "energy_meV_per_magnetic_atom": 0}, {"order": "spins opposed in none of the Cr–Cr pairs at 3.59 Å, all at 6.35 Å and none at 7.43 Å", "energy_meV_per_magnetic_atom": 9.0}, {"order": "spins opposed in none of the Cr–Cr pairs at 3.59 Å, 3/4 at 6.35 Å and half at 7.43 Å", "energy_meV_per_magnetic_atom": 10.0}, {"order": "spins opposed in none of the Cr–Cr pairs at 3.59 Å, half at 6.35 Å and all at 7.43 Å", "energy_meV_per_magnetic_atom": 10.5}, {"order": "spins opposed in all of the Cr–Cr pairs at 3.59 Å, none at 6.35 Å and none at 7.43 Å", "energy_meV_per_magnetic_atom": 23}]}, "measured": ["Measured on CuCrRhSe4 (spinel, Fd-3m): saturation moment per atom 0.3 μB.", "Measured on CuCrRhSe4 (spinel, Fd-3m): saturation moment per atom 0.314 μB (4.5 K)."], "structure": {"cell": {"a": 7.188, "b": 7.431, "c": 10.303}, "sites": [["Cu", "4e", 0, 0.25, 0.6294], ["Cr", "4c", 0.25, 0.25, 0.25], ["Rh", "4a", 0, 0, 0], ["Se", "8h", 0, 0.0143, 0.2424], ["Se", "8i", 0.2324, 0.25, 0.0059]], "relaxed_in": "r²SCAN", "starting_structure": "a calculated one from the Materials Project"}, "ground_state": {"method": "r²SCAN", "program": "dft", "energy_above_hull_meV_per_atom": 7}, "notes_on_the_results": {"notes": ["By their coarse meshes of k-points, the list's energies can be several meV off.", "This is the lowest state found from ten collinear starts. The list's distances and energies, per Cr, are from rougher runs with fewer k-points, on the structure relaxed from parallel spins. With the two compared states relaxed and with the full k-points, the best other state lies 9.9 meV per Cr higher. The list leaves out further states, from +17.7 up."]}}